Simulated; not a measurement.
{"material": "Pd13Ga5", "space_group": "C2/m (12)", "method": "Plane-wave PAW DFT in our DFT code, on a perfect, fully ordered crystal, which may really be disordered, or stable only at another pressure or temperature. The main method, r²SCAN, relaxed it at 0 K within its space group, and searched its primitive cell for a lower electronic or magnetic state. Its Fermi surface is in r²SCAN, PBEsol, LAK (the meta-GGA of Lebeda, Aschebrock and Kümmel), HSE06 and r²SCAN with spin–orbit coupling, all from that structure and any moments, with no further search. Spin–orbit coupling is left out unless it's named. The interpolated bands were cut into sheets at a row of energies, for a thermal mean at 295 K, and Chambers's formula was summed over the electrons' semiclassical orbits on them, without magnetic breakdown. Except in any section on phonons, the scattering isn't calculated. Every state is assumed to have either the same mean free path λ or the same relaxation time, whose size then cancels from the weak-field Hall coefficient. In r²SCAN, PBEsol, LAK, HSE06 and r²SCAN with spin–orbit coupling the sheets are the program's coarser ones, since the run with the usual ones failed. The Hall tensors for assumed scattering in r²SCAN, PBEsol, LAK, HSE06 and r²SCAN with spin–orbit coupling, at 295 K, and any bands' parts of them, come instead from further runs, in which our own code summed the weak-field limit of Chambers's formula over the sheets' triangles, with no orbits. Those sheets were cut at the usual accuracy, though in PBEsol, LAK, HSE06 and r²SCAN with spin–orbit coupling without the program's optional refinement.", "definitions": "The Hall tensor R is that of E = (R B) × J, and is negative for electrons. Its mean is a third of its trace. The Hall density is 1/|eR|, from that mean, and counts the carriers only for a single round pocket. ρλ is the resistivity times an equal path, and its mean is that of the mean conductivity. The Hall mobility is the size of the mean R over the mean resistivity, so in an anisotropic metal it mixes directions. It's left out where the anisotropy is extreme, or puts it above the mobility for every choice of axes. The ballistic conductance is per area of the named plane. x lies along a, y in the plane of a and b, and z at right angles to both.", "tests": "Our tests, as shares of a Hall tensor's largest component (or of 0.5e-10 m³/C, if that is more), for assumed scattering: in the main method, finer meshes and sheets moved about 4,000 metals' tensors at 0 K by a median 0.3%, about one in 100 by over 10%, and the worst by 56%. Our own sum over the triangles stands in for the orbits where the usual sheets failed, where ρλ differs over tenfold between directions, or where the tensors at 0 and 295 K lie very far apart. In PBEsol, VASP with BoltzTraP2 repeated 131 cells of up to 8 atoms within a median 2.5% for equal paths and 5% for equal times, though a tenth were over about 20% off, and the worst 73%. The finer settings moved the mean transverse magnetoresistance at 100 T nm by a median 0.3% of itself and up to 20%, where it's over 0.001%. HSE06's k-mesh is twice as coarse as the others', and neither it nor the phonons' meshes were tested.", "lab_check": "Our Hall coefficients missed their lab check, which was fixed beforehand for equal paths. In 15 nonmagnetic compounds at room temperature, two of them silicides and none an aluminide, the main method's differed from the measured ones by a median 59%, with one sign wrong, and 5 of 14 elements' signs were wrong too. For equal times the compounds' differed by 57%, with no sign wrong. With the phonons' own scattering they differed by 39%, with no sign wrong, in the 14 that gave a value. Most of the measurements are of films or were read off figures, and three doubtful ones were left out. Other studies of three of our worst misses, which we looked for only afterwards, differ from those used by up to tenfold and lie nearer to ours, so these figures may overstate our errors up to twofold.", "series": ["The Ga–Pd system: Hall coefficients"], "with_the_phonons'_scattering": "Its phonons weren't calculated, so its stability is unchecked too.", "Hall_coefficient_at_295_K_for_assumed_scattering_1e-10_m3_C": {"r²SCAN": {"equal_mean_free_paths": {"xx": -0.491, "xz": 1.04, "yy": -1.3, "zx": 1.66, "zz": -4.63, "mean": -2.14}, "equal_relaxation_times": {"xx": -0.676, "xz": 1.09, "yy": -3.21, "zx": 1.76, "zz": -1.71, "mean": -1.87}}, "PBEsol": {"equal_mean_free_paths": {"xx": -0.646, "xz": 1.16, "yy": -1.86, "zx": 1.85, "zz": -5.06, "mean": -2.52}, "equal_relaxation_times": {"xx": -0.791, "xz": 1.15, "yy": -3.88, "zx": 1.92, "zz": -2.29, "mean": -2.32}}, "LAK": {"equal_mean_free_paths": {"xx": 0.144, "xz": 0.682, "yy": -0.889, "zx": 1.16, "zz": -3.96, "mean": -1.57}, "equal_relaxation_times": {"xx": -0.378, "xz": 0.888, "yy": -2.68, "zx": 1.4, "zz": -0.987, "mean": -1.35}}, "HSE06": {"equal_mean_free_paths": {"xx": -0.373, "xz": 0.942, "yy": -1.64, "zx": 1.58, "zz": -4.82, "mean": -2.28}, "equal_relaxation_times": {"xx": -0.637, "xz": 1.03, "yy": -2.57, "zx": 1.71, "zz": -1.62, "mean": -1.61}}, "r²SCAN with spin–orbit coupling": {"equal_mean_free_paths": {"xx": -0.449, "xz": 0.98, "yy": -1.67, "zx": 1.61, "zz": -4.72, "mean": -2.28}, "equal_relaxation_times": {"xx": -0.552, "xz": 1.14, "yy": -3.26, "zx": 1.89, "zz": -1.78, "mean": -1.86}}}, "its_mean_for_equal_paths": {"sign": "All 5 methods with a value have it negative, though they share that assumption.", "range_across_methods_1e-10_m3_C": 0.95, "as_percent_of_their_mean_size": 44.0}, "from_that_mean": {"r²SCAN": {"sign": "as of electrons", "Hall_density_1e22_per_cm3": 2.91, "Hall_density_per_atom": 0.427, "Hall_mobility_for_each_nm_of_path_cm2_V_s": 0.984}, "PBEsol": {"sign": "as of electrons", "Hall_density_1e22_per_cm3": 2.47, "Hall_density_per_atom": 0.363, "Hall_mobility_for_each_nm_of_path_cm2_V_s": 1.14}, "LAK": {"sign": "as of electrons", "Hall_density_1e22_per_cm3": 3.98, "Hall_density_per_atom": 0.584, "Hall_mobility_for_each_nm_of_path_cm2_V_s": 0.746}, "HSE06": {"sign": "as of electrons", "Hall_density_1e22_per_cm3": 2.74, "Hall_density_per_atom": 0.402, "Hall_mobility_for_each_nm_of_path_cm2_V_s": 1.03}, "r²SCAN with spin–orbit coupling": {"sign": "as of electrons", "Hall_density_1e22_per_cm3": 2.74, "Hall_density_per_atom": 0.401, "Hall_mobility_for_each_nm_of_path_cm2_V_s": 1.04}}, "by_band_in_r²SCAN_for_equal_paths": {"about": "The bands near the Fermi level, upwards in energy, but for those with next to no part. Two that a screw axis sticks together on a face of the zone count as one.", "bands": [{"percent_of_the_conductivity": 2.7, "part_of_the_mean_Hall_coefficient_1e-10_m3_C": 1.57}, {"percent_of_the_conductivity": 25.9, "part_of_the_mean_Hall_coefficient_1e-10_m3_C": 0.885}, {"percent_of_the_conductivity": 48.2, "part_of_the_mean_Hall_coefficient_1e-10_m3_C": -0.51}, {"percent_of_the_conductivity": 16.5, "part_of_the_mean_Hall_coefficient_1e-10_m3_C": -2.02}, {"percent_of_the_conductivity": 6.8, "part_of_the_mean_Hall_coefficient_1e-10_m3_C": -2.06}]}, "magnetoresistance": {"about": "The rise of the resistivity in a field, in % and to no finer than 0.001, for equal paths. It depends only on the field times the path. A mean is over fields and currents along x, y and z. These values have no lab check.", "transverse_mean": {"r²SCAN": {"100 T nm": 4.0, "1000 T nm": 81.0}, "PBEsol": {"100 T nm": 3.7, "1000 T nm": 80.0}, "LAK": {"100 T nm": 4.3, "1000 T nm": 82.0}, "HSE06": {"100 T nm": 4.0, "1000 T nm": 80.0}, "r²SCAN with spin–orbit coupling": {"100 T nm": 3.7, "1000 T nm": 80.0}}, "longitudinal_mean": {"r²SCAN": {"100 T nm": 2.1, "1000 T nm": 32.0}, "PBEsol": {"100 T nm": 1.9, "1000 T nm": 31.0}, "LAK": {"100 T nm": 2.3, "1000 T nm": 34.0}, "HSE06": {"100 T nm": 2.1, "1000 T nm": 32.0}, "r²SCAN with spin–orbit coupling": {"100 T nm": 1.8, "1000 T nm": 31.0}}, "in_r²SCAN_at_100_T_nm": {"field along x": {"current along x": 2.6, "current along y": 3.1, "current along z": 4.5}, "field along y": {"current along x": 5.3, "current along y": 1.6, "current along z": 2.5}, "field along z": {"current along x": 6.1, "current along y": 2.3, "current along z": 2.0}}}, "Fermi_surface": {"r²SCAN": {"rho_lambda_1e-16_ohm_m2": {"xx": 30.6, "xz": -0.42, "yy": 18.0, "zx": -0.42, "zz": 20.2, "mean": 21.8}, "mean_speed_1e5_m_s": 6.04, "ballistic_conductance_1e15_S_m2": {"(001)": 0.355, "(100)": 0.28, "(010)": 0.383, "(110)": 0.381, "(101)": 0.355, "(011)": 0.38, "(111)": 0.377}}, "PBEsol": {"rho_lambda_1e-16_ohm_m2": {"xx": 31.6, "xz": -0.224, "yy": 18.3, "zx": -0.224, "zz": 20.4, "mean": 22.2}, "mean_speed_1e5_m_s": 5.5, "ballistic_conductance_1e15_S_m2": {"(001)": 0.35, "(100)": 0.271, "(010)": 0.377, "(110)": 0.374, "(101)": 0.348, "(011)": 0.373, "(111)": 0.37}}, "LAK": {"rho_lambda_1e-16_ohm_m2": {"xx": 28.9, "xz": -0.54, "yy": 17.5, "zx": -0.54, "zz": 19.6, "mean": 21.0}, "mean_speed_1e5_m_s": 6.32, "ballistic_conductance_1e15_S_m2": {"(001)": 0.368, "(100)": 0.294, "(010)": 0.395, "(110)": 0.392, "(101)": 0.368, "(011)": 0.392, "(111)": 0.391}}, "HSE06": {"rho_lambda_1e-16_ohm_m2": {"xx": 31.7, "xz": -0.448, "yy": 18.2, "zx": -0.448, "zz": 20.5, "mean": 22.1}, "mean_speed_1e5_m_s": 7.38, "ballistic_conductance_1e15_S_m2": {"(001)": 0.351, "(100)": 0.274, "(010)": 0.378, "(110)": 0.375, "(101)": 0.35, "(011)": 0.375, "(111)": 0.373}}, "r²SCAN with spin–orbit coupling": {"rho_lambda_1e-16_ohm_m2": {"xx": 31.3, "xz": -0.462, "yy": 18.1, "zx": -0.462, "zz": 20.4, "mean": 22.0}, "mean_speed_1e5_m_s": 5.89, "ballistic_conductance_1e15_S_m2": {"(001)": 0.351, "(100)": 0.275, "(010)": 0.38, "(110)": 0.378, "(101)": 0.351, "(011)": 0.377, "(111)": 0.374}}}, "at_0_K": {"Hall_coefficient_1e-10_m3_C": {"r²SCAN": {"equal_mean_free_paths": {"xx": -0.735, "xz": 1.22, "yy": -2.5, "zx": 1.95, "zz": -5.6, "mean": -2.94}, "equal_relaxation_times": {"xx": -0.776, "xz": 1.17, "yy": -3.81, "zx": 1.97, "zz": -2.45, "mean": -2.35}}}, "largest_change_of_a_component_with_finer_meshes_and_sheets_in_r²SCAN": {"equal_mean_free_paths": {"1e-10_m3_C": 0.015, "percent_of_the_largest_component": 0.3}, "equal_relaxation_times": {"1e-10_m3_C": 0.012, "percent_of_the_largest_component": 0.3}}}, "copper_calculated_likewise": {"Hall_coefficient_at_295_K_1e-10_m3_C": {"with_the_phonons'_scattering": {"r²SCAN": -0.399, "PBEsol": -0.389, "RPBE": -0.477}, "equal_mean_free_paths": {"r²SCAN": -0.357, "PBEsol": -0.358, "LAK": -0.35, "HSE06": -0.375}, "equal_relaxation_times": {"r²SCAN": -0.452, "PBEsol": -0.453, "LAK": -0.444, "HSE06": -0.472}}, "transverse_magnetoresistance_at_100_T_nm_percent": {"r²SCAN": 0.027, "PBEsol": 0.027, "LAK": 0.027, "HSE06": 0.028}}, "structure_in_r²SCAN": {"conventional_cell": {"lengths_A": [24.3021, 4.0534, 5.4881], "angles_deg": [90.0, 102.57, 90.0]}, "primitive_vectors_A": [[12.151, -2.0267, 0.0], [12.151, 2.0267, 0.0], [-1.1947, 0.0, 5.3565]], "fractional_sites": [["Pd", 0.0, 0.0, 0.0], ["Pd", 0.1127, 0.1127, 0.6248], ["Pd", 0.8873, 0.8873, 0.3752], ["Pd", 0.2119, 0.2119, 0.0917], ["Pd", 0.7881, 0.7881, 0.9083], ["Pd", 0.2248, 0.2248, 0.61], ["Pd", 0.7752, 0.7752, 0.39], ["Pd", 0.3401, 0.3401, 0.6692], ["Pd", 0.6599, 0.6599, 0.3308], ["Pd", 0.4287, 0.4287, 0.1237], ["Pd", 0.5713, 0.5713, 0.8763], ["Pd", 0.4554, 0.4554, 0.6504], ["Pd", 0.5446, 0.5446, 0.3496], ["Ga", 0.0, 0.0, 0.5], ["Ga", 0.1057, 0.1057, 0.1477], ["Ga", 0.8943, 0.8943, 0.8523], ["Ga", 0.3228, 0.3228, 0.1887], ["Ga", 0.6772, 0.6772, 0.8113]]}, "run_times": ["relaxation of the crystal in our DFT code, with no result as it ran out of memory: 1,082 s on 32 vCPUs (AMD EPYC 9755).", "r²SCAN relaxation of the crystal, with a search for lower electronic states, in our DFT code (18 atoms): 122 s on one H100.", "r²SCAN Fermi sheets at 295 K, with their orbits in a magnetic field, in our DFT code, in which at least one calculation stopped for want of memory: 275 s on 16 vCPUs (AMD EPYC 9R45).", "r²SCAN Fermi sheets at 295 K, with their orbits in a magnetic field, in our DFT code (18 atoms): 274 s on 16 vCPUs (Intel Xeon).", "r²SCAN Fermi sheets at 0 K, with their orbits in a magnetic field, in our DFT code, 2 runs (18 atoms): 149 to 855 s each on 16 vCPUs (AMD EPYC, AMD EPYC 9755).", "PBEsol Fermi sheets at 295 K, with their orbits in a magnetic field, in our DFT code, in which at least one calculation stopped for want of memory: 395 s on 16 vCPUs (AMD EPYC).", "PBEsol Fermi sheets at 295 K, with their orbits in a magnetic field, in our DFT code (18 atoms): 415 s on 16 vCPUs (Intel Xeon).", "LAK Fermi sheets at 295 K, with their orbits in a magnetic field, in our DFT code, in which at least one calculation stopped for want of memory: 329 s on 16 vCPUs (AMD EPYC).", "LAK Fermi sheets at 295 K, with their orbits in a magnetic field, in our DFT code (18 atoms): 221 s on 16 vCPUs (AMD EPYC).", "HSE06 Fermi sheets at 295 K, with their orbits in a magnetic field, in our DFT code, in which at least one calculation stopped for want of memory: 2,934 s on 16 vCPUs (Intel Xeon).", "HSE06 Fermi sheets at 295 K, with their orbits in a magnetic field, in our DFT code (18 atoms): 280 s on 16 vCPUs (AMD EPYC 9R45).", "r²SCAN with spin–orbit coupling Fermi sheets at 295 K, with their orbits in a magnetic field, in our DFT code, in which at least one calculation stopped for want of memory, 2 runs: 436 to 901 s each on 16 vCPUs (AMD EPYC, Intel Xeon).", "r²SCAN with spin–orbit coupling Fermi sheets at 295 K, with their orbits in a magnetic field, in our DFT code, in which at least one calculation stopped for want of memory: 262 s on 32 vCPUs (Intel Xeon).", "r²SCAN with spin–orbit coupling Fermi sheets at 295 K, with their orbits in a magnetic field, in our DFT code (18 atoms): 952 s on 32 vCPUs (Intel Xeon).", "r²SCAN Fermi sheets at 295 K, for the sum over their triangles, in our DFT code (18 atoms): 2,835 s on 16 vCPUs (Intel Xeon).", "PBEsol Fermi sheets at 295 K, for the sum over their triangles, in our DFT code (18 atoms): 236 s on 16 vCPUs (Intel Xeon).", "LAK Fermi sheets at 295 K, for the sum over their triangles, in our DFT code (18 atoms): 344 s on 16 vCPUs (AMD EPYC).", "HSE06 Fermi sheets at 295 K, for the sum over their triangles, in our DFT code (18 atoms): 1,165 s on 16 vCPUs (Intel Xeon).", "r²SCAN with spin–orbit coupling Fermi sheets at 295 K, for the sum over their triangles, in our DFT code, in which at least one calculation stopped for want of memory: 578 s on 16 vCPUs (Intel Xeon).", "r²SCAN with spin–orbit coupling Fermi sheets at 295 K, for the sum over their triangles, in our DFT code, in which at least one calculation stopped for want of memory: 335 s on 32 vCPUs (Intel Xeon).", "r²SCAN with spin–orbit coupling Fermi sheets at 295 K, for the sum over their triangles, in our DFT code (18 atoms): 756 s on 32 vCPUs (AMD EPYC)."]}